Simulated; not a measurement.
{"formula": "K2SnBr6", "space_group": "P4/mnc", "property": "dielectric response", "method": {"name": "r²SCAN perturbation theory for the field, and r²SCAN+rVV10 finite displacements for the vibrations, at 0 K", "program": "dft", "known_error": "In our tests against measurements, in r²SCAN, electronic permittivities of main-group and closed-shell compounds were typically 4% too high (65 crystals), and static ones under 20 were 4% off (85, mostly measured at room temperature)."}, "notes": ["The indices and the reflectance, at normal incidence, hold well below the gap and above the vibrations, and the polarisability is by Clausius and Mossotti's relation. A single permittivity is a mean over directions, and the single index and the reflectance follow from the mean electronic permittivity. The principal indices are listed lowest first, and the birefringence is their spread.", "Tensors have x along a and y in the plane of a and b, and a Born tensor is that of the atom at its site's listed position, with a row for each direction of the field. An element's sites are numbered in the structure's order.", "The listed frequencies are harmonic, at Γ and transverse, with each degenerate set given once, and a negative one is imaginary. Stability away from Γ wasn't calculated.", "The values leave out spin–orbit coupling.", "The remaining notes are on the crystal's structure and ground state.", "The gap of a halide in r²SCAN+rVV10 is typically 25 to 35% too narrow, by our tests."], "caution": "Some of these results are doubtful; see the notes after them.", "values": {"static_permittivity": 8.25, "electronic_permittivity": 3.42, "ionic_permittivity": 4.83, "refractive_index": 1.85, "principal_refractive_indices": [1.823, 1.861, 1.861], "birefringence": 0.038, "reflectance_below_the_gap": 0.089, "electronic_polarisability_Å3_per_formula_unit": 30.4, "static_permittivity_tensor": [[9.36, 0, 0], [0, 9.36, 0], [0, 0, 6.03]], "electronic_permittivity_tensor": [[3.46, 0, 0], [0, 3.46, 0], [0, 0, 3.32]], "born_charges_e": [{"site": "K", "mean": 1.26, "tensor": [[1.23, -0.08, 0], [-0.08, 1.23, 0], [0, 0, 1.31]]}, {"site": "Sn", "mean": 3.59, "tensor": [[3.6, 0.12, 0], [-0.12, 3.6, 0], [0, 0, 3.58]]}, {"site": "Br1", "mean": -1.02, "tensor": [[-0.75, -0.01, 0], [0.01, -0.75, 0], [0, 0, -1.54]]}, {"site": "Br2", "mean": -1.02, "tensor": [[-1.06, -0.41, 0], [-0.31, -1.22, 0], [0, 0, -0.78]]}], "infrared_active_frequencies_cm-1": [31, 44, 69, 73, 87, 90, 112, 117, 120, 209, 217, 217], "permittivity_that_each_adds": [0.73, 1.7, 0.37, 0.03, 0.33, 0.41, 0.14, 0.24, 0.29, 0.21, 0.11, 0.27], "other_optical_frequencies_cm-1": [-19, 41, 42, 49, 54, 57, 58, 78, 79, 82, 98, 107, 107, 111, 113, 113, 114, 145, 147, 147, 168, 182, 186, 212], "highest_polar_longitudinal_frequency_cm-1": 236}, "structure": {"cell": {"a": 7.227, "c": 10.944}, "sites": [["K", "4d", 0, 0.5, 0.25], ["Sn", "2a", 0, 0, 0], ["Br", "4e", 0, 0, 0.2406], ["Br", "8h", 0.1988, 0.3016, 0]], "relaxed_in": "r²SCAN+rVV10", "starting_structure": "a calculated one from the Open Quantum Materials Database"}, "ground_state": {"method": "r²SCAN+rVV10", "program": "dft", "energy_above_hull_meV_per_atom": 0, "magnetic_order": "none"}, "notes_on_the_results": {"notes": ["Of the 4.83 that the ions add to the mean permittivity, 1.70 comes from the vibration at 44 cm⁻¹ (kinetic energy 61% K and 35% Br), 0.73 from that at 31 cm⁻¹ (58% Br, 22% K and 20% Sn) and 0.41 from that at 90 cm⁻¹ (77% K, 13% Br and 10% Sn).", "The lowest optical vibration's kinetic energy is 77% Br and 23% K, and the highest one's 53% Sn and 47% Br.", "The lowest frequency is too near zero to tell whether the crystal would distort, since for such a vibration a real one under 20 cm⁻¹ can't be told from an imaginary one.", "By site, the lowest vibration's kinetic energy is 39% Br2, 38% Br1 and 23% K.", "The structure's symmetry forbids piezoelectricity."]}, "run_times": {"this_property": ["r²SCAN+rVV10 finite-difference Γ-point phonons with their ground state (18 atoms, 36 k-points): 82 s on 16 vCPUs (AMD EPYC).", "r²SCAN DFPT permittivity and Born charges with their ground state (18 atoms, 36 k-points, further k-points of its own for the field's response): 26 s on 16 vCPUs (AMD EPYC).", "Together these used 29 vCPU-minutes."]}}